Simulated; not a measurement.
{"material": "amorphous Al₂₁Si₁₀Te₆₉ oxide", "nominal_atomic_percent": {"Al": 7.25, "O": 65.46, "Si": 3.45, "Te": 23.83}, "how_its_cells_were_made": "The learned potential PET-MAD-S 1.6 cooled 6 melts of about 101 atoms (starting temperature 2900 to 3100 K) at 63 to 69 K/ps, with its pressure corrected to DFT's, to 45% of their starting temperature, and then to 300 K in a few ps. VASP, in r²SCAN+rVV10 without spin, then relaxed each glass's atoms and volume at 0 K. Springs kept the hot anions from pairing. So fast a quench leaves more disorder than a real glass has, and the composition may really crystallise or unmix.", "cell": "Number 1 of 6. One cell's values scatter about the glass's.", "atoms_in_the_cell": {"Al": 8, "O": 66, "Si": 3, "Te": 24}, "structure": {"method": "A learned potential's quench, last relaxed in r²SCAN+rVV10 by our DFT code.", "cubic_cell_side_angstrom": 11.581, "positions_angstrom": {"Al": [[6.56, 6.69, 5.82], [0.46, 8.15, 3.9], [1.43, 3.72, 10.08], [8.97, 3.03, 7.54], [4.69, 6.46, 8.43], [0.84, 10.04, 7.59], [11.55, 2.83, 5.57], [10.37, 6.23, 2.77]], "O": [[0.52, 11.4, 8.57], [9.7, 10.12, 9.94], [5.31, 5.41, 9.67], [2.77, 4.45, 3.94], [8.56, 11.11, 4.3], [5.92, 1.51, 7.41], [2.68, 1.11, 7.75], [8.28, 6.63, 5.97], [5.19, 8.93, 1.08], [4.33, 10.49, 7.02], [1.23, 2.12, 9.56], [1.69, 10.68, 6.12], [9.01, 10.22, 6.75], [2.73, 7.87, 1.65], [0.57, 3.69, 0.02], [0.9, 6.72, 6.84], [6.2, 5.89, 4.33], [11.35, 4.89, 2.25], [9.62, 3.37, 9.14], [0.09, 7.67, 2.17], [7.67, 8.11, 11.43], [0.18, 2.03, 7.11], [11.16, 8.82, 7.84], [4.84, 8.2, 8.67], [7.42, 3.85, 7.3], [2.18, 9.01, 8.25], [6.16, 8.47, 5.76], [9.55, 5.98, 8.31], [11.26, 10.61, 1.78], [2.12, 0.17, 2.21], [5.27, 3.32, 5.35], [10.62, 2.22, 4.14], [3.31, 1.74, 0.28], [1.5, 2.86, 2.34], [5.49, 5.95, 6.97], [4.39, 8.09, 3.66], [1.04, 6.33, 11.58], [1.61, 2.18, 4.92], [10.99, 9.6, 4.65], [4.52, 5.62, 0.54], [2.95, 8.04, 10.58], [8.55, 9.37, 2.41], [1.64, 9.52, 3.49], [2.97, 6.1, 8.28], [10.6, 7.12, 4.29], [9.91, 3.66, 6.22], [5.87, 1.33, 1.58], [2.51, 10.64, 11.3], [5.39, 3.3, 11.15], [7.38, 11.11, 9.03], [1.76, 6.99, 4.37], [4.24, 10.42, 4.51], [9.2, 6.79, 1.59], [5.78, 3.86, 2.6], [6.46, 6.6, 1.85], [8.08, 10.83, 0.31], [0.45, 4.9, 9.1], [7.79, 2.62, 4.15], [3.02, 4.25, 10.37], [0.49, 4.57, 5.31], [8.74, 1.29, 7.48], [9.44, 4.99, 3.94], [9.09, 1.05, 2.1], [7.29, 1.61, 10.78], [10.39, 7.59, 10.25], [3.8, 2.08, 3.45]], "Si": [[2.4, 2.86, 3.7], [4.5, 4.63, 10.82], [1.07, 1.29, 8.21]], "Te": [[3.62, 9.41, 9.5], [8.66, 0.3, 10.39], [5.63, 3.42, 7.21], [9.1, 9.44, 5.02], [3.21, 0.25, 6.13], [4.33, 8.9, 5.64], [2.08, 5.56, 5.5], [1.18, 8.09, 0.53], [5.71, 2.26, 3.66], [1.79, 0.65, 0.35], [9.29, 8.49, 0.8], [5.85, 7.37, 0.2], [1.32, 6.88, 8.65], [9.56, 8.57, 8.86], [5.09, 5.66, 2.89], [5.36, 1.43, 11.37], [0.56, 11.16, 3.27], [10.12, 5.06, 9.79], [7.86, 11.24, 2.34], [9.29, 2.97, 3.1], [3.7, 9.37, 2.44], [9.92, 5.69, 5.75], [1.39, 4.61, 1.42], [7.37, 0.08, 7.19]]}}, "density": {"method": "The volume that VASP's r²SCAN+rVV10 gave after the learned potential's quench.", "known_error": "It was 4% from the measured density (root mean square) in 45 oxide glasses and dense films.", "g_per_cm3": 4.72}, "thermal_conductivity": {"method": "Calculated by the harmonic theory of Allen and Feldman, in r²SCAN+rVV10 without spin, by our plane-wave PAW DFT code. That relaxed the cell's atoms again at its volume, to 0.003 eV/Å, and found its force constants by perturbation theory, at 500 eV and Γ. They were interpolated to 4×4×4 wavevectors, with the long-ranged forces of the Born charges. A mode's diffusivity sums its couplings to the others by the heat flux, and we gave that sum's delta function a Gaussian's standard deviation of 1 meV, which is four spacings of the lower half of the modes. The modes have Bose–Einstein statistics, and the structure is frozen at every temperature. Anharmonicity, the long free paths of sound waves, any electrons' heat and a film's interfaces are left out.", "known_error": "It usually reads low, and it failed its check on films. For about 55 bulk oxide glasses at room temperature, it gave a median 0.8 of the measured value, and 0.65 to 1.1 for eight in ten. About a quarter of those were measured as diffusivities, which we multiplied by our own heat capacities. For 19 oxide and nitride films the median was 0.8 too, but that range was 0.5 to 1.6, and it predicted the changes between one laboratory's films no better than assuming none. In–Zn and In–Ga–Zn oxides read 0.45 to 0.75, and no oxide of Hf or Zr could be checked. Other temperatures are nearly unchecked, and the cold values can be much lower still, as Si₃N₄'s was at 100 K.", "at_300_k_w_per_m_k": 0.533, "along_x_y_and_z_at_300_k_w_per_m_k": [0.453, 0.583, 0.562], "by_temperature_w_per_m_k": {"100 K": 0.301, "150 K": 0.393, "200 K": 0.456, "250 K": 0.501, "300 K": 0.533, "400 K": 0.573, "500 K": 0.597, "600 K": 0.611}}, "dielectric_response": {"method": "Perturbation theory in r²SCAN+rVV10 by our DFT code, on a shifted 2×2×2 mesh, with the ions' part from the harmonic modes at Γ. One soft mode can dominate that part in a cell.", "known_error": "These weren't themselves checked against measurements. In 356 oxide cells both constants were a median 2% above those of a method in VASP, whose static constant erred by about 25% against measured oxides. That one was 1.6 to 1.8 times too high for five of nine films with much La or Zr, and only 0.4 to 0.6 of the four highest measured constants, those of Nb₂O₅, SrTa₂O₆, LaLuO₃ and a bismuth borate.", "electronic_dielectric_constant": 3.83, "static_dielectric_constant": 17.2, "mean_born_charges_e": {"Al": 3.03, "O": -2.03, "Si": 3.53, "Te": 4.13}}, "run_times": ["r²SCAN+rVV10 relaxation, perturbation theory with a field and Allen–Feldman sums in our DFT code (101 atoms): 552 s on 16 vCPUs (AMD EPYC)."]}